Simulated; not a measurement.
{"formula": "NaTlBe2F6", "space_group": "C2/c", "property": "electric field gradients and quadrupole couplings", "method": {"name": "r²SCAN", "program": "dft", "known_error": "In our tests on 74 crystals, 83 quadrupole couplings of various elements lay typically 10% from the measured ones, and within 25% four times in five, though small ones can be far off."}, "notes": ["The gradients are for atoms at rest. Vzz is the tensor's principal value of largest size. A coupling is the size of eQVzz/h, for the isotope's tabulated quadrupole moment Q (Stone, IAEA, INDC(NDS)-0833, 2021). A site's number counts its element's sites in the structure's order.", "Spin–orbit coupling is left out, which can move the gradients at and beside Tl. In our tests it moved some heavy elements' by next to nothing, and Bi's in Bi₂Se₃ by over half.", "We haven't compared a gradient at Tl with measurement, so the known error doesn't cover it.", "The remaining notes are on the crystal's structure and ground state.", "Without spin–orbit coupling, the gap in r²SCAN of a halide of Tl or Pb is typically about 10% too narrow.", "With spin–orbit coupling a gap in r²SCAN is usually too narrow, so it needn't be nearer the real one than the gap without."], "values": {"sites": {"Na": {"Vzz_1e21_V_per_m2": 1.09, "asymmetry": 0.45, "Vzz_axis": "at 69° to its shortest bond (to F)", "isotope": "23Na", "quadrupole_coupling_size_MHz": 2.73, "highest_NQR_line_MHz": 1.41}, "Tl": {"Vzz_1e21_V_per_m2": 3.48, "asymmetry": 0.05}, "Be": {"Vzz_1e21_V_per_m2": -0.43, "asymmetry": 0.42, "isotope": "9Be", "quadrupole_coupling_size_MHz": 0.549, "highest_NQR_line_MHz": 0.283}, "F1": {"Vzz_1e21_V_per_m2": 5.55, "asymmetry": 0.25}, "F2": {"Vzz_1e21_V_per_m2": 6.15, "asymmetry": 0.09}, "F3": {"Vzz_1e21_V_per_m2": 9.06, "asymmetry": 0.11}}}, "structure": {"cell": {"a": 10.044, "b": 10.127, "c": 5.178, "beta": 99.46}, "sites": [["Na", "4e", 0, 0.1053, 0.25], ["Tl", "4e", 0, 0.6942, 0.25], ["Be", "8f", 0.2213, 0.419, 0.2981], ["F", "8f", 0.1256, 0.0744, 0.6524], ["F", "8f", 0.154, 0.2854, 0.2551], ["F", "8f", 0.1694, 0.4928, 0.5388]], "relaxed_in": "r²SCAN", "starting_structure": "a calculated one from the Alexandria database"}, "ground_state": {"method": "r²SCAN", "program": "dft", "energy_above_hull_meV_per_atom": 17, "magnetic_order": "none"}, "run_times": {"this_property": ["r²SCAN single point with electric field gradients (20 atoms, 144 k-points): 9 s on 16 vCPUs (Intel Xeon)."]}}